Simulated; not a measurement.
{"formula": "NdCrOS2", "space_group": "C2/m", "property": "dielectric response", "method": {"name": "r²SCAN finite displacements for the vibrations and the Born charges, by forces and Berry phases, and PBEsol+U (U = 2.8 eV on Cr) perturbation theory for the electronic permittivity, at 0 K, in its magnetic order", "program": "our DFT code", "known_error": "In our tests on magnetic insulators, nearly all with a U, PBEsol's electronic permittivity on its own structures was typically 17% above the measured one (17 crystals, whose mean errors ran from 5 to 40%), and in CrN, where it stood in as it does here, both permittivities were about 35% above those of one measured film, but no tested crystal had 4f in the core."}, "notes": ["The remaining notes are on the crystal's structure and ground state.", "Nd is calculated as trivalent, with its 4f electrons held in the core, so their moment and levels are left out. Its PAW file is pslibrary's, regenerated with an added f projector that was set by agreement with VASP.", "r²SCAN can choose the wrong magnetic order, or give one to a crystal that really has none."], "caution": "Some of these results are doubtful; see the notes after them.", "values": {"static_permittivity": null, "electronic_permittivity": null, "ionic_permittivity": null, "refractive_index": null, "principal_refractive_indices": null, "birefringence": null, "reflectance_below_the_gap": null, "electronic_polarisability_Å3_per_formula_unit": null, "static_permittivity_tensor": null, "electronic_permittivity_tensor": null, "born_charges_e": null, "infrared_active_frequencies_cm-1": null, "permittivity_that_each_adds": null, "other_optical_frequencies_cm-1": null, "highest_polar_longitudinal_frequency_cm-1": null}, "structure": {"cell": {"a": 11.519, "b": 3.694, "c": 7.926, "beta": 89.95}, "sites": [["Nd", "4i", 0.2345, 0, 0.707], ["Cr", "2a", 0, 0, 0], ["Cr", "2d", 0, 0.5, 0.5], ["O", "4i", 0.335, 0, 0.4401], ["S", "4i", 0.0438, 0, 0.3018], ["S", "4i", 0.3645, 0, 0.0296]], "relaxed_in": "r²SCAN", "starting_structure": "a measured one from the Crystallography Open Database"}, "ground_state": {"method": "r²SCAN", "program": "our DFT code", "energy_above_hull_meV_per_atom": 0, "magnetic_order_without_4f_moments": "ferromagnetic", "kind_of_order_is_decided_in_this_method": false}, "notes_on_the_results": {"notes": ["Perturbation theory here doesn't take r²SCAN with spin, so the electronic permittivity is PBEsol+U's, on the same structure. HSE06 gave no electronic permittivity. The response to a field didn't converge with the k-points of our usual mesh, and no finer one was run. So PBEsol stood in for HSE06, with a U of 2.8 eV on Cr. In our tests PBEsol+U's value was 8 to 34% above HSE06's in seven magnets, and 81% in one with a narrow gap, so it doesn't compare well with another crystal's in HSE06.", "The numbers that follow are only as calculated, and are too unsure to count as results. In PBEsol+U the gap is only 0.07 eV, under our limit of 0.1 eV, below which the response to a field may not be converged.", "Electronic permittivity ε∞, with the ions held: 11.37 along b, and from 8.52 to 10.13 in the plane of a and c, with a mean of 10.01. Well below the gap and above the vibrations, the mean gives a refractive index of 3.163, and the birefringence is 0.454.", "Born charges in e, as means over directions: Nd +4.25, Cr1 +2.48 (principal values +1.52, +2.57 and +3.35), Cr2 +2.77 (principal values +2.29, +2.80 and +3.23), O −2.74 (principal values −3.27, −2.51 and −2.45), S1 −1.88 (principal values −2.34, −1.81 and −1.49), S2 −2.25 (principal values −3.05, −2.22 and −1.48).", "Static permittivity, with the ions free and the cell held: 19.5 along b, and from 14.8 to 18.8 in the plane of a and c, with a mean of 17.7. Of the 7.71 that the ions add to the mean permittivity, 1.28 comes from the vibration at 141 cm⁻¹ (kinetic energy 40% S, 31% Nd and 27% Cr), 0.98 from that at 277 cm⁻¹ (57% S and 35% Cr) and 0.89 from that at 177 cm⁻¹ (62% S, 19% Nd and 14% Cr). The lowest vibration that adds 0.1 or more is at 117 cm⁻¹ (39% Cr, 30% Nd and 30% S), and adds 0.85. The polar vibrations' mean frequency, weighted by what each adds and taken over inverse squares, is 188 cm⁻¹.", "Optical vibrations at Γ, without the longitudinal shift, run from 99 to 561 cm⁻¹, and number 27. The lowest optical vibration's kinetic energy is 98% Nd, and the highest one's 99% O. With the field that a long polar wave brings, the polar vibrations reach 556 cm⁻¹ at most, so the highest frequency is still the 561 of one that isn't polar.", "A comparison in PBEsol, with a U of 2.8 eV on Cr, on the crystal relaxed again, gave no result. In PBEsol+U the gap is only 0.08 eV, under our limit of 0.1 eV, below which the response to a field may not be converged. That relaxation, and any run in PBEsol with phonons or Berry phases, count in this record's times, but not in its values.", "The remaining notes are on the crystal's structure and ground state.", "The magnetic order is undecided, since the lowest states are too close to rank with confidence.", "The gap depends on the order: in r²SCAN and on the same k-points, another state, with opposed spins and no net moment, has a gap that is 0.07 eV wider.", "Without a U, the gap in r²SCAN of a compound with moments on an open d shell can be several times too narrow."]}, "run_times": {"this_property": ["Our DFT code, r²SCAN finite-difference Γ-point phonons with their ground state (10 atoms, 144 k-points, spin-polarised): 4.4 min on 16 vCPUs (AMD EPYC).", "Our DFT code, r²SCAN single point with Berry-phase polarisation, 21 runs (10 atoms, 500 k-points, spin-polarised): 20 to 66 s each on 16 vCPUs (AMD EPYC), summing to 16 min.", "Our DFT code, HSE06 single point (10 atoms, 48 k-points, spin-polarised): 2.0 min on 16 vCPUs (AMD EPYC).", "Our DFT code, HSE06 DFPT permittivity and Born charges with their ground state (10 atoms, 48 k-points, spin-polarised): 16 min on 32 vCPUs (AMD EPYC).", "Our DFT code, PBEsol+U single point, 19 runs (10 atoms, spin-polarised): from 6 s (30 k-points, light settings) to 34 s (240 k-points) on 4 vCPUs (AMD EPYC), summing to 3.8 min.", "Our DFT code, PBEsol+U single point, 2 runs (10 atoms, 588 k-points, spin-polarised): 26 to 30 s each on 16 vCPUs (AMD EPYC).", "Our DFT code, PBEsol+U search for the lowest filling of the orbitals, 3 runs (10 atoms, 24 k-points, spin-polarised, light settings): 6 to 10 s each on 4 vCPUs (AMD EPYC), summing to 22 s.", "Our DFT code, PBEsol+U single point with band energies, 6 runs (10 atoms, 588 k-points, spin-polarised): from 26 s (bands at 15 k-points) to 42 s (bands at 357 k-points) on 16 vCPUs, summing to 3.3 min.", "Our DFT code, PBEsol+U DFPT permittivity and Born charges with their ground state (10 atoms, 144 k-points, 192-point k-mesh for the field's response in a reduced basis, 1,920-point k-mesh for the sum of the electric susceptibility, spin-polarised): 4.2 min on 16 vCPUs (AMD EPYC).", "Our DFT code, PBEsol+U relaxation (10 atoms, 240 k-points, spin-polarised, 6 steps): 66 s on 16 vCPUs (AMD EPYC).", "Together these used 18 vCPU-hours."]}}